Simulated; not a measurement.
{"formula": "LaCu4Zn8", "space_group": "I4/mmm", "property": "electric field gradients and quadrupole couplings", "method": {"name": "r²SCAN", "program": "dft", "known_error": "In our tests on 74 crystals, 83 quadrupole couplings of various elements lay typically 10% from the measured ones, and within 25% four times in five, though small ones can be far off."}, "notes": ["The gradients are for atoms at rest. Vzz is the tensor's principal value of largest size. A coupling is the size of eQVzz/h, for the isotope's tabulated quadrupole moment Q (Stone, IAEA, INDC(NDS)-0833, 2021). A site's number counts its element's sites in the structure's order."], "caution": "Some of these results are doubtful; see the notes after them.", "values": {"sites": {"La": {"Vzz_1e21_V_per_m2": 10.8, "asymmetry": 0.0, "isotope": "139La", "quadrupole_coupling_size_MHz": 53.9, "highest_NQR_line_MHz": 11.6}, "Cu": {"Vzz_1e21_V_per_m2": -1.92, "asymmetry": 0.55, "Vzz_axis": "at 18° to its shortest bond (to Cu)", "isotope": "63Cu", "quadrupole_coupling_size_MHz": 10.2, "highest_NQR_line_MHz": 5.36}, "Zn1": {"Vzz_1e21_V_per_m2": 2.91, "asymmetry": 0.01, "isotope": "67Zn", "quadrupole_coupling_size_MHz": 8.58, "highest_NQR_line_MHz": 2.57}, "Zn2": {"Vzz_1e21_V_per_m2": -3.57, "asymmetry": 0.49, "isotope": "67Zn", "quadrupole_coupling_size_MHz": 10.5, "highest_NQR_line_MHz": 3.03}}}, "structure": {"cell": {"a": 8.899, "c": 4.86}, "sites": [["La", "2a", 0, 0, 0], ["Cu", "8f", 0.25, 0.25, 0.25], ["Zn", "8i", 0.353, 0, 0], ["Zn", "8j", 0.2711, 0.5, 0]], "relaxed_in": "r²SCAN", "starting_structure": "a calculated one from the Alexandria database"}, "ground_state": {"method": "r²SCAN", "program": "dft", "energy_above_hull_meV_per_atom": 47, "magnetic_order": "none"}, "notes_on_the_results": {"notes": ["By Löwdin's projections, Cu's d orbitals hold 9.79 electrons, and dxy + dx²−y² − (dxz + dyz)/2 − dz² is +0.01, with z along the axis of Vzz. These counts move charge from anions to cations, so they compare only between sites with like neighbours, and to about 0.03 electron. A positive imbalance makes Vzz more positive, but uneven p orbitals, which aren't counted, often outweigh it.", "At La, Zn1 and Zn2, a coarser mesh of k-points may change the gradient by up to a quarter, or by 0.04 × 10²¹ V/m² where it is small."]}, "run_times": {"this_property": ["r²SCAN single point with electric field gradients (13 atoms, 1,029 k-points): 18 s on 16 vCPUs (AMD EPYC).", "r²SCAN single point with electric field gradients (13 atoms, 500 k-points): 29 s on 4 vCPUs (AMD EPYC).", "r²SCAN single point (13 atoms, 500 k-points): 38 s on 4 vCPUs (AMD EPYC).", "Together these used 9.3 vCPU-minutes."]}}